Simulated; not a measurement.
{"formula": "ZnGa2S4", "space_group": "P-42m", "property": "Seebeck coefficient against doping and temperature", "of": {"carriers": "electrons"}, "method": {"name": "Boltzmann equation at a constant relaxation time, on r²SCAN's bands with spin–orbit coupling", "program": "The DFT code and BoltzTraP2 26.3.1", "known_error": "In our only tests with gaps over 1 eV in r²SCAN, on three oxides and TiCoSb, whose gaps reach 2.2 eV, it fell short of all 14 measured coefficients, typically by a third."}, "notes": ["BoltzTraP2 interpolated the bands from 232 k-points that symmetry leaves distinct, and misses further points near the edges by about 1 meV.", "Each mass is that of one parabolic band with as many electrons and the same conductivity or Seebeck coefficient.", "The values without an axis are for grains of all orientations side by side.", "While one sign of carrier conducts, the coefficient depends on how the relaxation time changes with energy, and not on its length. The second set of values has scattering in proportion to the density of states, which in doped crystals missed measurements by more, nearly always falling short, and sometimes had the wrong sign.", "Doping only moves the Fermi level in the static crystal's bands, which is crude at 10²¹ per cm³. Phonon drag and polarons are left out, and whether the crystal can be so doped or so heated isn't calculated.", "The remaining notes are on the crystal's structure and ground state.", "A real form can lie above another if it is made at high pressure or temperature. DFT can also misrank two forms, as r²SCAN puts rutile above anatase, and hcp Co above bcc.", "The gap in r²SCAN is typically 20 to 30% too narrow, by our tests."], "caution": "Some of these results are doubtful; see the notes after them.", "values": {"net_doping_per_cm3": [1e+18, 1e+19, 1e+20, 1e+21], "seebeck_coefficient_microvolt_per_K": {"300 K": [-310, -134, -54, null], "600 K": [-410, -222, -108, null], "900 K": [-491, -300, -160, null]}, "seebeck_coefficient_with_scattering_by_density_of_states_microvolt_per_K": {"300 K": [-258, -93, 11, null], "600 K": [-344, -157, -15, null], "900 K": [-398, -205, -47, null]}, "seebeck_coefficient_by_axis_microvolt_per_K": {"a": {"300 K": [-310, -134, -54, null], "600 K": [-410, -223, -109, null], "900 K": [-492, -301, -162, null]}, "c": {"300 K": [-310, -133, -53, null], "600 K": [-409, -222, -107, null], "900 K": [-489, -298, -157, null]}}, "conductivity_over_relaxation_time_1e18_per_ohm_m_s": {"300 K": [0.11, 1.1, 8.7, null], "600 K": [0.1, 1.0, 8.5, null], "900 K": [0.094, 0.92, 8.1, null]}, "conductivity_over_relaxation_time_by_axis_1e18_per_ohm_m_s": {"a": {"300 K": [0.12, 1.1, 9.1, null], "600 K": [0.11, 1.1, 8.8, null], "900 K": [0.098, 0.96, 8.4, null]}, "c": {"300 K": [0.1, 1.0, 7.9, null], "600 K": [0.095, 0.93, 7.7, null], "900 K": [0.086, 0.84, 7.3, null]}}, "fermi_level_above_the_conduction_band_bottom_eV": {"300 K": [-0.02, 0.06, 0.27, null], "600 K": [-0.11, 0.02, 0.24, null], "900 K": [-0.23, -0.04, 0.21, null]}, "conductivity_mass_in_electron_masses": {"300 K": [0.25, 0.26, 0.32, null], "600 K": [0.27, 0.28, 0.33, null], "900 K": [0.3, 0.31, 0.35, null]}, "seebeck_mass_in_electron_masses": {"300 K": [0.24, 0.24, 0.39, null], "600 K": [0.26, 0.27, 0.43, null], "900 K": [0.33, 0.34, 0.48, null]}, "highest_power_factor_over_relaxation_time_1e10_W_per_m_K2_s": {"300 K": 4.2, "600 K": 16, "900 K": 35}, "doping_at_that_power_factor_per_cm3": {"300 K": 3e+20, "600 K": 6e+20, "900 K": 6e+20}, "seebeck_coefficient_at_that_power_factor_microvolt_per_K": {"300 K": -43, "600 K": -65, "900 K": -94}, "with_a_coefficient_of_at_least_100_microvolt_per_K": {"highest_power_factor_over_relaxation_time_1e10_W_per_m_K2_s": {"300 K": 1.9, "600 K": 12, "900 K": 34}, "doping_at_that_power_factor_per_cm3": {"300 K": 1e+19, "600 K": 1e+20, "900 K": 5e+20}, "seebeck_coefficient_at_that_power_factor_microvolt_per_K": {"300 K": -136, "600 K": -101, "900 K": -101}}, "gap_of_these_bands_eV": 2.52}, "structure": {"cell": {"a": 5.191, "c": 5.387}, "sites": [["Zn", "1a", 0, 0, 0], ["Ga", "2f", 0.5, 0, 0.5], ["S", "4n", 0.2621, 0.2621, 0.2453]], "relaxed_in": "r²SCAN", "starting_structure": "a calculated one from the Materials Project"}, "ground_state": {"method": "r²SCAN", "program": "dft", "energy_above_hull_meV_per_atom": 9, "magnetic_order": "none"}, "notes_on_the_results": {"notes": ["The bands have a gap of 2.52 eV, against a gap of 2.54 eV without spin–orbit coupling.", "Within 0.3 eV of their bottom, the conduction bands have minima at Γ (one valley) and at A (one valley, shared by 2 bands, 0.27 eV higher). Valleys with a barrier of under 15 meV between them count as one.", "A null Seebeck coefficient at one doping is where the Fermi level would lie over 0.5 eV beyond the gap, which wasn't calculated.", "The highest power factor is sought among the dopings of 10¹⁷ to 10²¹ per cm³ that give the coefficient the carriers' own sign, and leave the Fermi level within 0.5 eV of the gap. At 600 and 900 K it is still rising at one of those limits. At 300, 600 and 900 K its coefficient is under 100 μV/K in size, so the carriers' own conduction of heat would leave a poor thermoelectric.", "The remaining notes are on the crystal's structure and ground state.", "The crystal lies 9 meV per atom above another structure of this formula, one from the Materials Project in space group I-4."]}, "run_times": {"this_property": ["r²SCAN+SOC single point with band energies, 3 runs (7 atoms, 54 k-points): from 8 s (bands at 36 k-points) to 18 s (bands at 130 k-points) on 16 vCPUs (AMD EPYC), summing to 40 s.", "BoltzTraP2, band interpolation and Boltzmann transport (7 atoms, 18 bands, 232 irreducible k-points): 6 s on 4 vCPUs (AMD EPYC).", "BoltzTraP2, band interpolation and search for valleys (7 atoms, 18 bands, 232 irreducible k-points): 2 s on 4 vCPUs (AMD EPYC).", "Together these used 11 vCPU-minutes."]}}